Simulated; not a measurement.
{"formula": "C4H10Bi", "space_group": "P2_1/c", "property": "refractive index and optical absorption", "method": {"name": "r²SCAN+rVV10 by independent particles, moved to HSE06's gap, without excitons, local fields, phonons or spin–orbit coupling", "program": "dft", "known_error": "In our tests on three crystals of molecules or rare-gas atoms the refractive index was 6 to 9% too high, partly because their relaxed cells are denser than the measured ones."}, "notes": ["Local fields, which are strong in a molecule or a molecular ion, would lower the index most along its bonds, and can halve the birefringence. If p, d or f levels of Bi form a band edge, spin–orbit coupling mixes them, which can shrink the spread between polarisations.", "The onsets rest on HSE06's gap, which is too narrow in such crystals, and leave out excitons, which lower a real edge and so take back much of that error, or reverse it. In our two tests, that gap lay 0.3 and 0.4 eV above the measured edge of absorption.", "Coordinates of k are in the reciprocal axes of the conventional cell.", "The remaining notes are on the crystal's structure and ground state.", "Without spin–orbit coupling, the gap in r²SCAN+rVV10 of a compound of Pb, Bi or Po can be far wider than the real one, as it is in PbTe and Bi₂Te₃.", "With spin–orbit coupling a gap in r²SCAN+rVV10 is usually too narrow, so it needn't be nearer the real one than the gap without."], "caution": "Some of these results are doubtful; see the notes after them.", "values": {"refractive_index_at_long_wavelengths": 1.98, "electronic_permittivity": 3.91, "refractive_index_at_589_nm": 2.09, "refractive_index_at_589_nm_by_polarisation": {"at 44° from a": 1.99, "along b": 2.09, "at 20° from c": 2.18}, "birefringence_at_long_wavelengths": 0.113, "birefringence_at_589_nm": 0.196, "abbe_number": 10, "onset_of_direct_absorption_at_1_per_μm_eV": 3.2, "onset_above_band_gap_eV": 0.0, "onset_of_direct_absorption_at_10_per_μm_eV": 3.52, "direct_absorption_at_589_nm_per_μm": 0, "efficiency_of_an_ideal_solar_cell_0.5_μm_thick_by_direct_absorption_percent": 2.8}, "structure": {"cell": {"a": 9.316, "b": 7.007, "c": 9.564, "beta": 113.25}, "sites": [["C", "4e", 0.1294, 0.1148, 0.3689], ["C", "4e", 0.1646, 0.6192, 0.4985], ["C", "4e", 0.223, 0.1039, 0.5392], ["C", "4e", 0.3022, 0.672, 0.4592], ["Bi", "4e", 0.4423, 0.5838, 0.1135], ["H", "4e", 0.0193, 0.1924, 0.3415], ["H", "4e", 0.0811, 0.7365, 0.476], ["H", "4e", 0.0984, 0.5265, 0.8175], ["H", "4e", 0.1003, 0.4972, 0.4318], ["H", "4e", 0.1549, 0.0428, 0.5988], ["H", "4e", 0.1938, 0.1881, 0.3109], ["H", "4e", 0.2023, 0.5802, 0.6185], ["H", "4e", 0.264, 0.2439, 0.5886], ["H", "4e", 0.2654, 0.7175, 0.3409], ["H", "4e", 0.3834, 0.5529, 0.4781]], "relaxed_in": "r²SCAN+rVV10", "starting_structure": "a measured one from the Crystallography Open Database"}, "ground_state": {"method": "r²SCAN+rVV10", "program": "dft", "energy_above_hull_meV_per_atom": 133, "magnetic_order": "none"}, "notes_on_the_results": {"notes": ["Every transition is moved up by 0.46 eV, which makes the least direct gap 3.20 eV, as in HSE06. That is also its band gap.", "The transition across r²SCAN+rVV10's least direct gap, at the zone-boundary point k = (0.5, 0, 0), is allowed: its Kane energy 2|p|²/m is 1.35 eV, as a mean over polarisations.", "Some polarisation reaches 1 per μm at 3.20 eV, and at 4.35 eV all of them do, a spread of 1.15 eV. The first polarisation lies along b and the last at 51° from a, 90° apart.", "Up to 10 eV, the mean ε₂, smoothed by 0.1 eV, has peaks of 4.6 at 3.9 eV, 3.7 at 5.4 eV and 4.1 at 6.1 eV.", "Sunlight (AM1.5G) offers 1.1 mA/cm² above the band gap of 3.20 eV, of which a film 500 nm thick on a mirror, with no reflection at its front, absorbs 1.0. With only the radiative loss of a perfect absorber with that gap, a film's efficiency would be 2.8%.", "Spin–orbit coupling, which is left out, narrows the least direct gap by 0.30 eV, and may move the onsets by as much. A solar cell's efficiency could be far from this one.", "The remaining notes are on the crystal's structure and ground state.", "Its volume ends 8% smaller than in the measured structure from which it began. The calculation leaves out thermal and zero-point expansion."]}, "run_times": {"this_property": ["HSE06 single point with band energies (60 atoms, 24 k-points, bands at 4 k-points): 37 s on 32 vCPUs (Intel Xeon).", "r²SCAN+rVV10 single point with independent-particle optics (60 atoms, 36 k-points, 18-point k-mesh for the optics, 224 bands, k·p interpolation between the k-points): 22 s on 16 vCPUs (AMD EPYC).", "r²SCAN+rVV10 single point with independent-particle optics (60 atoms, 36 k-points, 1 k-point for the optics, 83 empty bands): 25 s on 16 vCPUs (Intel Xeon).", "Together these used 32 vCPU-minutes."]}}